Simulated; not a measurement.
{"material": "amorphous SiO₂/largely crystalline HfO₂ with an oxide layer of Sm, at 3.6×10¹⁴ cations/cm²", "family": "thinner and thicker dipole layers between amorphous silica and largely crystalline hafnia", "design": {"dopant": "Sm", "codopant": null, "share": 50, "cations": 4}, "added_cations_1e14_per_cm2": {"Sm": 3.63}, "method": "Learned potentials made this structure. NEP89 quenched the two films, and PET-MAD relaxed them, and then, with every mass set to 25 u, melted the middle of the stack at 5000 K, held it at 3200 K for 4.5 ps, cooled it to 1400 K in 9 ps and then to 100 K, and relaxed it. r²SCAN in our DFT code at 500 eV (PAW, Γ point, dipole correction) then relaxed it for up to 12 steps, towards 0.12 eV/Å. Atoms tagged 0 stayed where the potentials put them, and those tagged 2 moved as one body. The undoped stacks' and crystalline oxides' values were calculated beforehand in our DFT code, with the same PAW files. A threshold shift is the vacuum step of a blank, which is the same stack with a layer of HfO₂, less this stack's. The learned potential is poor for open 4f shells, so it melted Y in place of Sm, and only the DFT relaxation tells the two apart. There Sm is trivalent, with its 4f electrons held in the core, so their levels are left out of the gap. The blank's layer has as many cations as this one. What HSE06 adds to the blank is taken from a blank with eight. No cell was tested for whether bonds still join the silica to the hafnia.", "check_against_measurements": "At this dose the method failed its check. With La, Al and Y, mean shifts from the blank were 0.165 V off, where predicting no shift gives 0.166, though the three came out in the measured order. From the stack with no layer, which wasn't the check's zero, they were 0.05 V off. The measured values were interpolated or scaled from other doses, and the other elements and quantities are unchecked at this one. No measured shift was compared for Sm.", "limits": "There is no silicon channel, gate metal or fixed charge, and the layer was put at the interface by hand. The potentials have no explicit long-range electrostatics. PET-MAD's energies favour large dipoles more than r²SCAN's do, so it probably exaggerates differences between layers. The slab's free faces can set its gap. The melt's height is fixed by an assumed volume for each oxide, which the added thickness mostly repeats.", "note": "This is one small glass. Its step scatters from glass to glass by 0.6 to 1.2 V, depending on the layer, so only the mean of many is a prediction. A state's shares are as our DFT code divides it among the atoms, and another division would give other shares.", "caution": "Some of these results are doubtful; see the notes after them.", "zero_of_the_shifts": "The blank only adds HfO₂ to HfO₂, which should shift nothing, yet its vacuum step lies 0.21 ± 0.05 V from that of the stack with no layer, for an unknown cause. So the zero of these shifts is unsure by about that much, and those from the blank were mostly more negative than the measured ones.", "threshold_shift_of_all_cells_V": {"mean": -0.344, "standard_error": 0.074, "cells": 128, "mean_from_the_stack_with_no_layer": -0.13}, "r2SCAN": {"vacuum_step_hafnia_less_silica_eV": -0.531, "slab_gap_eV": 3.219, "highest_filled_state_shares": {"O": 0.96, "Si": 0.0, "Hf": 0.04, "Sm": 0.0}, "lowest_empty_state_shares": {"O": 0.47, "Si": 0.0, "Hf": 0.47, "Sm": 0.05}, "threshold_shift_V": -0.857, "largest_force_left_eV_per_angstrom": 0.282, "dopants": {"Sm": {"effective_coordination_number": 4.96, "oxygen_bond_angstrom": 2.306, "share_of_its_oxygens_on_Si": 0.56, "share_of_its_oxygens_on_Hf": 0.56}}, "Si_O_Si_bridges": 41, "oxygens_on_one_Si": 13, "O_O_bonds": 0}, "structure_from_the_learned_potentials": {"cell_angstrom": [10.5, 10.5, 28.0], "elements": "O O Si O Si O O O O O Si Si O O O O O O O Si O O Si O O O O O Si O O O O Si O Si O Si O O Si O O O Si O O O Si O Si Si Si Si Si O O O O O O O O O Si Si Si Si O Si O Si O O O Hf O O O O O O O Hf Hf O O O O O Hf Hf O O O O O O Hf Hf O O Hf O Hf O O Hf Hf O Hf Hf O O Hf O Hf O O Hf O O O O O O Hf O Hf O O Hf O O O Hf O Hf Hf O O Hf Hf O Sm O Sm Sm O O Sm O O O", "tags": "1110110010000111110001001100101010111010100110110100000000110000011111112122121211122221112122111121111112211221122212222121222211221112112221121111111111", "positions_angstrom": [[5.824, 10.386, 12.078], [10.142, 4.408, 9.336], [2.439, 0.464, 9.473], [2.556, 7.418, 8.697], [4.362, 9.856, 11.583], [5.799, 1.89, 13.451], [2.048, 0.667, 7.87], [3.734, 3.728, 5.936], [1.516, 9.633, 9.829], [0.396, 8.59, 7.652], [4.088, 7.032, 8.346], [5.14, 9.681, 6.817], [4.251, 5.845, 7.259], [9.367, 8.405, 14.716], [6.38, 7.74, 14.779], [6.738, 4.234, 12.742], [0.236, 7.557, 10.145], [0.994, 7.254, 12.654], [7.866, 5.01, 7.547], [4.957, 4.532, 6.621], [5.914, 10.472, 8.019], [8.204, 0.015, 9.351], [1.022, 4.642, 8.51], [4.654, 8.32, 7.556], [6.847, 1.784, 10.762], [6.496, 8.716, 10.098], [7.579, 8.41, 7.848], [7.849, 2.363, 8.286], [9.93, 3.672, 10.753], [9.134, 9.117, 5.775], [3.436, 3.56, 11.843], [1.551, 3.405, 7.598], [7.079, 4.338, 9.92], [1.189, 8.236, 9.0], [4.369, 7.173, 16.415], [0.322, 8.214, 11.627], [6.373, 5.765, 16.465], [7.139, 3.821, 8.366], [0.783, 3.533, 11.618], [9.204, 5.132, 5.404], [2.241, 3.398, 10.832], [6.347, 9.361, 5.742], [3.873, 10.435, 6.144], [2.169, 4.618, 9.689], [5.439, 6.549, 15.325], [7.524, 7.031, 5.661], [6.805, 6.481, 11.436], [2.146, 1.907, 10.134], [2.306, 0.413, 6.286], [3.892, 10.464, 10.112], [7.704, 5.474, 5.999], [7.001, 9.549, 8.842], [0.225, 5.644, 5.792], [2.143, 3.384, 6.056], [7.676, 8.526, 6.222], [5.615, 3.677, 7.837], [6.231, 4.824, 5.592], [2.024, 1.841, 5.553], [4.942, 6.609, 9.631], [9.399, 2.184, 10.414], [0.423, 7.21, 5.336], [0.58, 5.734, 7.386], [1.295, 9.807, 5.62], [1.266, 4.502, 5.227], [0.193, 8.676, 6.06], [5.72, 7.475, 10.754], [7.296, 4.924, 11.408], [8.079, 1.579, 9.708], [8.926, 4.58, 11.704], [6.744, 1.24, 12.303], [4.563, 8.223, 11.622], [2.703, 10.176, 14.124], [9.07, 6.944, 20.938], [2.193, 8.651, 17.622], [7.32, 9.697, 22.712], [5.573, 8.408, 22.332], [4.07, 1.063, 19.05], [2.075, 4.424, 20.748], [4.661, 5.72, 14.251], [3.824, 2.014, 22.771], [5.771, 9.968, 16.64], [1.349, 0.523, 14.498], [5.994, 1.901, 17.45], [9.077, 3.166, 22.336], [0.322, 0.58, 21.238], [5.578, 4.416, 20.752], [0.326, 2.014, 22.765], [7.569, 0.132, 14.95], [7.108, 3.169, 15.478], [4.937, 8.561, 18.436], [9.071, 8.409, 22.33], [8.997, 6.488, 18.623], [3.818, 9.699, 22.706], [7.322, 7.257, 22.759], [4.15, 0.008, 14.833], [10.377, 8.061, 18.826], [10.158, 2.52, 15.754], [7.578, 0.236, 19.058], [7.322, 5.825, 21.232], [5.836, 1.223, 15.441], [3.058, 10.169, 12.532], [4.916, 4.234, 17.917], [5.26, 6.586, 18.281], [1.242, 6.122, 16.726], [1.731, 7.016, 18.531], [3.819, 7.259, 22.758], [3.822, 4.454, 22.704], [0.867, 1.122, 16.848], [9.375, 9.805, 18.534], [0.318, 9.7, 22.703], [3.821, 5.828, 21.232], [6.802, 3.898, 17.28], [8.834, 4.707, 17.465], [7.326, 2.012, 22.773], [3.823, 0.58, 21.244], [0.324, 4.455, 22.7], [3.752, 2.537, 17.556], [5.576, 9.667, 20.754], [2.073, 6.947, 20.934], [5.577, 3.163, 22.339], [2.075, 1.695, 20.95], [8.283, 1.485, 12.893], [5.572, 6.941, 20.942], [7.1, 5.951, 19.074], [2.07, 9.67, 20.748], [9.075, 4.42, 20.749], [2.075, 3.166, 22.334], [5.575, 1.692, 20.957], [3.709, 9.176, 16.537], [8.153, 8.12, 17.591], [9.073, 1.695, 20.952], [7.324, 0.578, 21.245], [1.734, 3.061, 17.344], [3.531, 6.189, 19.066], [4.289, 2.667, 15.6], [2.071, 8.411, 22.328], [0.277, 0.688, 18.81], [5.67, 10.455, 18.648], [0.321, 5.83, 21.226], [7.327, 4.453, 22.707], [9.066, 9.67, 20.752], [0.174, 4.327, 16.654], [7.702, 8.821, 15.734], [0.323, 7.259, 22.754], [4.649, 3.746, 13.567], [10.12, 5.083, 14.864], [8.656, 3.566, 14.012], [9.68, 0.067, 14.005], [2.799, 0.642, 16.906], [10.096, 9.508, 12.098], [0.668, 7.155, 14.788], [2.455, 8.707, 14.855], [0.274, 5.614, 19.07], [9.791, 10.282, 16.581]]}, "structure_after_r2SCAN": {"cell_angstrom": [10.5, 10.5, 28.0], "elements": "O O Si O Si O O O O O Si Si O O O O O O O Si O O Si O O O O O Si O O O O Si O Si O Si O O Si O O O Si O O O Si O Si Si Si Si Si O O O O O O O O O Si Si Si Si O Si O Si O O O Hf O O O O O O O Hf Hf O O O O O Hf Hf O O O O O O Hf Hf O O Hf O Hf O O Hf Hf O Hf Hf O O Hf O Hf O O Hf O O O O O O Hf O Hf O O Hf O O O Hf O Hf Hf O O Hf Hf O Sm O Sm Sm O O Sm O O O", "tags": "1110110010000111110001001100101010111010100110110100000000110000011111112122121211122221112122111121111112211221122212222121222211221112112221121111111111", "positions_angstrom": [[5.673, 10.367, 12.029], [10.13, 4.37, 9.328], [2.376, 0.443, 9.458], [2.556, 7.418, 8.697], [4.254, 9.813, 11.469], [5.456, 1.892, 13.39], [2.048, 0.667, 7.87], [3.734, 3.728, 5.936], [1.447, 9.633, 9.795], [0.396, 8.59, 7.652], [4.088, 7.032, 8.346], [5.14, 9.681, 6.817], [4.251, 5.845, 7.259], [8.982, 8.436, 14.788], [6.023, 7.903, 14.824], [6.554, 4.24, 12.683], [0.297, 7.388, 10.087], [0.488, 6.816, 12.727], [7.866, 5.01, 7.547], [4.957, 4.532, 6.621], [5.914, 10.472, 8.019], [8.165, 0.037, 9.391], [1.022, 4.642, 8.51], [4.654, 8.32, 7.556], [6.658, 1.79, 10.698], [6.488, 8.711, 10.09], [7.579, 8.41, 7.848], [7.849, 2.363, 8.286], [9.858, 3.695, 10.774], [9.134, 9.117, 5.775], [3.399, 3.507, 11.738], [1.551, 3.405, 7.598], [7.058, 4.349, 9.907], [1.189, 8.236, 9.0], [3.806, 7.346, 16.245], [0.009, 7.782, 11.618], [5.712, 5.839, 16.4], [7.139, 3.821, 8.366], [0.732, 3.554, 11.598], [9.204, 5.132, 5.404], [2.165, 3.367, 10.791], [6.347, 9.361, 5.742], [3.873, 10.435, 6.144], [2.154, 4.619, 9.68], [4.968, 6.758, 15.227], [7.524, 7.031, 5.661], [6.8, 6.503, 11.436], [2.03, 1.868, 10.127], [2.306, 0.413, 6.286], [3.853, 10.434, 9.99], [7.704, 5.474, 5.999], [7.001, 9.549, 8.842], [0.225, 5.644, 5.792], [2.143, 3.384, 6.056], [7.676, 8.526, 6.222], [5.615, 3.677, 7.837], [6.231, 4.824, 5.592], [2.024, 1.841, 5.553], [4.97, 6.584, 9.601], [9.26, 2.216, 10.501], [0.423, 7.21, 5.336], [0.58, 5.734, 7.386], [1.295, 9.807, 5.62], [1.266, 4.502, 5.227], [0.193, 8.676, 6.06], [5.703, 7.471, 10.734], [7.224, 4.925, 11.403], [7.971, 1.598, 9.74], [8.844, 4.606, 11.715], [6.448, 1.287, 12.258], [4.488, 8.192, 11.535], [2.302, 10.28, 13.805], [8.231, 7.073, 20.947], [1.303, 8.407, 17.105], [6.482, 9.825, 22.721], [4.734, 8.536, 22.341], [3.273, 1.191, 18.984], [1.236, 4.553, 20.758], [4.287, 6.011, 14.027], [2.985, 2.143, 22.78], [5.046, 10.086, 16.645], [0.951, 0.657, 13.836], [5.299, 2.03, 17.465], [8.238, 3.294, 22.346], [-0.517, 0.709, 21.247], [4.739, 4.544, 20.761], [-0.513, 2.143, 22.774], [7.058, 0.266, 14.986], [6.431, 3.273, 15.458], [3.945, 8.688, 18.362], [8.232, 8.537, 22.34], [8.165, 6.556, 18.646], [2.979, 9.827, 22.715], [6.483, 7.385, 22.768], [3.598, 0.142, 14.744], [9.629, 8.106, 18.883], [9.521, 2.552, 16.054], [6.745, 0.282, 19.072], [6.483, 5.954, 21.241], [5.28, 1.262, 15.42], [2.908, 10.128, 12.311], [4.158, 4.408, 17.84], [4.449, 6.689, 18.162], [0.87, 5.896, 16.88], [0.981, 7.099, 18.522], [2.98, 7.387, 22.767], [2.983, 4.582, 22.713], [0.092, 1.182, 17.167], [8.536, 9.821, 18.655], [-0.521, 9.828, 22.712], [2.982, 5.956, 21.241], [6.089, 4.002, 17.247], [8.037, 4.771, 17.547], [6.487, 2.141, 22.782], [2.984, 0.709, 21.253], [-0.515, 4.584, 22.709], [3.114, 2.674, 17.508], [4.737, 9.795, 20.763], [1.234, 7.075, 20.943], [4.738, 3.291, 22.348], [1.236, 1.823, 20.959], [7.971, 1.476, 12.853], [4.733, 7.069, 20.951], [6.254, 6.12, 19.066], [1.231, 9.799, 20.757], [8.236, 4.548, 20.758], [1.236, 3.295, 22.343], [4.736, 1.82, 20.966], [2.953, 9.315, 16.388], [7.401, 8.215, 17.654], [8.234, 1.823, 20.962], [6.485, 0.706, 21.254], [1.082, 3.045, 17.576], [2.774, 6.323, 19.078], [3.673, 2.715, 15.571], [1.232, 8.539, 22.337], [-0.565, 0.746, 19.016], [4.839, 10.513, 18.633], [-0.518, 5.958, 21.236], [6.488, 4.581, 22.716], [8.227, 9.798, 20.761], [-0.453, 4.38, 16.986], [7.35, 8.998, 15.753], [-0.516, 7.388, 22.763], [4.373, 3.884, 13.608], [9.583, 5.103, 15.159], [8.272, 3.529, 14.187], [9.372, -0.062, 13.68], [1.941, 0.575, 16.812], [9.747, 9.106, 11.92], [0.356, 7.133, 14.985], [1.938, 8.85, 14.559], [-0.508, 5.661, 18.974], [9.082, 10.306, 16.757]]}, "notes_on_the_results": {"known_limit": "Where our DFT code holds a lanthanide's 4f shell in the core, it uses pslibrary's PAW files with an added f projector. That projector was set by agreement with VASP, so a repeat in VASP isn't wholly independent. "}, "run_times": ["melt and quench of 2 cells with the learned potential PET-MAD, 64 runs (154 atoms): 2,962 to 6,970 s each on 4 vCPUs (AMD EPYC).", "r²SCAN relaxation in our DFT code, 128 runs (154 atoms): 125 to 928 s each on 16 vCPUs (AMD EPYC, Intel Xeon).", "HSE06 single point in our DFT code, 4 runs (154 atoms): 391 to 704 s each on 16 vCPUs (AMD EPYC, Intel Xeon)."]}